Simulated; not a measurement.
{"material": "P6₃/mmc Ti₃Al(0001) on R-3m Sb(0001)", "family": "joints between two conductors", "design": {"substrate": "Sb", "film": "Ti3Al", "fit": 1}, "method": "One abrupt interface between two stoichiometric slabs in vacuum, at 0 K, with the film strained to the substrate. Each crystal was relaxed beforehand in r²SCAN+rVV10 in VASP. The learned potential PET-MAD ranked its faces and endings, and with D3 chose the arrangement, and but for a ferromagnet set the film's thinning and inner displacements and each slab's far face, which DFT holds as they are. r²SCAN+rVV10 in our DFT code (PAW, 480 eV, dipole correction) relaxed up to 6 Å on each side of the interface, and the same atoms of each slab alone, for up to three pairs of endings. The values are those of the pair with the highest work of separation less what its two cuts cost in the potential.", "check_against_measurements": {"summary": "The works were compared with published values for 30 pairs. The 6 pairs of solid elements, whose values rest on estimated surface energies, were 0.27 J/m² off (root mean square), but the 24 of a metal on a carbide, nitride or boride, mostly measured as liquid drops and then raised by 28% (the median by which the solid metals' calculated surface energies exceed their liquids' measured surface tensions), were 1.3 J/m² too high on average, and their differences hardly beat predicting none (1.15 against 1.26 J/m²). The work functions of 41 faces, nearly all of elements, were 0.31 eV off, and 0.11 eV too low on average. Works between other compounds, and the distance, are unchecked. About a fifth of the library was added after this comparison: most of its magnets, ordered alloys and semimetals, every crystal of over 24 atoms, and those with Pr, Nd or a noble gas.", "properties": {"work of separation": {"bar": "missed, with an error in a change of 1.18 J/m², against a bar of 0.45 and 1.44 for predicting no change", "least_change_taken_as_resolved": "1.45 J/m²"}, "contact potential": {"bar": "missed, with an error in a change of 0.41 eV, against a bar of 0.30 and 0.82 for predicting no change", "least_change_taken_as_resolved": "0.45 eV"}}}, "warnings": ["Nothing tests whether the two crystals would react, or whether this interface could be grown. Other faces, endings or oxygen contents can give very different values."], "caution": "Some of these results are doubtful; see the notes after them.", "substrate": {"formula": "Sb", "space_group": "R-3m", "lattice_lengths_A": [4.33, 4.33, 11.337], "face": "(0001)", "cells_in_the_ending": 1, "outer_planes_before_relaxing": "Sb, Sb at 1.5 Å", "bare_work_function_eV": 4.25}, "film": {"formula": "Ti3Al", "space_group": "P6_3/mmc", "lattice_lengths_A": [5.74, 5.74, 4.624], "face": "(0001)", "cells_in_the_ending": 1, "outer_planes_before_relaxing": "Ti₃Al, Ti₃Al at 2.3 Å", "bare_work_function_eV": 4.36}, "fit": "4 cells of Ti₃Al(0001) on 7 of Sb(0001), with [2-1-10] along [41-50], in 113.6 Å² and 136 atoms; the film is strained by −0.2% and −0.2% in the plane and +0.2% along its normal", "values": {"work_of_separation_J_per_m2": 1.85, "shortest_distance_across_A": 2.67, "contact_potential_eV": 0.1}, "standard_errors": {}, "definitions": {"work_of_separation_J_per_m2": "The energy to part the interface into two relaxed slabs, with the film still strained.", "shortest_distance_across_A": "The shortest distance between an atom of the substrate and one of the film.", "contact_potential_eV": "The film's work function less the substrate's, on the bare faces that join."}, "search": ["the learned potential PET-MAD, with D3's dispersion, relaxed 32 placings, and has a work of separation of 1.99 J/m² for this one", "Sb ends, before relaxing and in one cell of its face, in Sb, Sb at 1.5 Å", "Ti₃Al ends, before relaxing and in one cell of its face, in Ti₃Al, Ti₃Al at 2.3 Å"], "other_endings": [], "bonding": "shortest distance across 2.67 Å (Ti–Sb, the film's atom first); contacts within 1.17 times their covalent radii and 0.7 Å of both atoms' shortest: Ti–Sb 16.7 per nm² at 2.67–3.34 Å, Al–Sb 2.6 per nm² at 2.70–3.00 Å", "structure": {"cell_A": [[-2.165, 11.249, 0.0], [-8.659, -7.499, 0.0], [0.0, 0.0, 38.4]], "symbols": "Sb Sb Sb Sb Sb Sb Sb Sb Sb Sb Sb Sb Sb Sb Sb Sb Sb Sb Sb Sb Sb Sb Sb Sb Sb Sb Sb Sb Sb Sb Sb Sb Sb Sb Sb Sb Sb Sb Sb Sb Sb Sb Sb Sb Sb Sb Sb Sb Sb Sb Sb Sb Sb Sb Sb Sb Ti Ti Ti Al Ti Ti Ti Al Ti Ti Ti Al Ti Ti Ti Al Ti Ti Ti Al Ti Ti Ti Al Ti Ti Ti Al Ti Ti Ti Al Ti Ti Ti Al Ti Ti Ti Al Ti Ti Ti Al Ti Ti Ti Al Ti Ti Ti Al Ti Ti Ti Al Ti Ti Ti Al Ti Ti Ti Al Ti Ti Ti Al Ti Ti Ti Al Ti Ti Ti Al Ti Ti Ti Al", "substrate_atoms": 56, "positions_from_the_learned_potential_A": [[-6.49, -3.74, 6.96], [-4.33, -2.49, 8.46], [-6.49, -1.25, 10.78], [-4.33, -0.0, 12.27], [-4.33, -2.5, 14.53], [-6.54, -1.31, 16.09], [-6.62, -3.86, 18.25], [-4.58, -2.6, 19.86], [-8.66, 0.01, 6.96], [-6.49, 1.25, 8.46], [-8.65, 2.5, 10.78], [-6.49, 3.75, 12.27], [-6.49, 1.25, 14.53], [-8.6, 2.47, 16.06], [-8.67, 0.02, 18.12], [-6.95, 1.67, 19.85], [-4.33, 0.01, 6.96], [-2.16, 1.25, 8.46], [-4.32, 2.5, 10.78], [-2.16, 3.75, 12.27], [-2.16, 1.25, 14.53], [-4.32, 2.52, 16.05], [-4.17, 0.44, 19.73], [-1.41, 1.58, 19.88], [-6.49, 3.75, 6.96], [-4.33, 5.0, 8.46], [-6.49, 6.25, 10.78], [-4.33, 7.5, 12.27], [-4.33, 5.0, 14.53], [-6.53, 6.27, 16.03], [-6.38, 3.82, 17.96], [-4.28, 4.98, 19.74], [-8.66, -7.49, 6.96], [-8.66, 5.0, 8.46], [-8.65, -5.0, 10.78], [-6.49, -3.75, 12.27], [-8.66, 5.0, 14.53], [-8.68, -5.03, 16.04], [-10.77, 3.59, 18.13], [-8.54, 4.66, 19.81], [-2.16, 3.75, 6.96], [-8.66, -2.49, 8.46], [-2.16, 6.25, 10.78], [-8.66, -0.0, 12.27], [-8.66, -2.5, 14.53], [-2.2, 6.27, 16.12], [-2.15, 3.78, 18.06], [-8.69, -2.5, 19.75], [-4.33, 7.5, 6.96], [-2.16, 8.75, 8.46], [-2.16, -1.25, 10.78], [-2.16, 11.25, 12.27], [-2.16, 8.75, 14.53], [-2.14, -1.28, 16.06], [-4.43, 7.52, 18.17], [-2.28, 8.6, 19.78], [-6.84, -2.85, 31.33], [-4.8, -1.09, 31.34], [-6.46, 7.52, 31.34], [-7.47, -0.05, 31.44], [-5.87, 0.26, 29.11], [-8.0, -1.59, 29.11], [-8.53, 1.18, 29.11], [-5.3, -2.55, 29.05], [-6.89, -2.85, 26.77], [-4.77, -1.02, 26.76], [-6.41, 7.47, 26.76], [-7.47, -0.05, 26.76], [-5.85, 0.25, 24.45], [-7.99, -1.61, 24.44], [-8.48, 1.16, 24.48], [-5.3, -2.56, 24.47], [-6.81, -2.83, 22.11], [-4.74, -1.05, 22.21], [-6.33, 7.44, 22.29], [-7.46, -0.08, 22.2], [-7.92, 2.78, 31.33], [-5.88, 4.54, 31.34], [-5.37, 1.9, 31.34], [-8.56, 5.57, 31.44], [-6.95, 5.88, 29.11], [-9.08, 4.03, 29.11], [-7.45, -4.44, 29.11], [-6.38, 3.08, 29.05], [-7.97, 2.77, 26.77], [-5.85, 4.6, 26.76], [-5.33, 1.85, 26.76], [-8.55, 5.57, 26.76], [-6.94, 5.84, 24.47], [-9.11, 4.02, 24.42], [-7.45, -4.41, 24.45], [-6.39, 3.07, 24.44], [-8.03, 2.79, 22.16], [-5.87, 4.56, 22.11], [-5.33, 1.8, 22.16], [-8.54, 5.64, 22.3], [-2.51, 0.9, 31.33], [-9.13, -4.84, 31.34], [-10.79, 3.77, 31.34], [-3.14, 3.7, 31.44], [-1.54, 4.01, 29.11], [-3.67, 2.16, 29.11], [-4.2, 4.93, 29.11], [-0.97, 1.2, 29.05], [-2.56, 0.9, 26.77], [-9.1, -4.77, 26.76], [-10.74, 3.72, 26.76], [-3.14, 3.7, 26.76], [-1.57, 4.0, 24.45], [-3.69, 2.18, 24.45], [-4.23, 4.96, 24.4], [-0.96, 1.22, 24.43], [-2.61, 0.89, 22.21], [-9.08, -4.69, 22.17], [-10.73, 3.77, 22.0], [-3.13, 3.67, 22.16], [-3.59, 6.53, 31.33], [-10.21, 0.79, 31.34], [-9.7, -1.85, 31.34], [-4.23, 9.32, 31.44], [-2.62, 9.63, 29.11], [-4.75, 7.78, 29.11], [-3.12, -0.69, 29.11], [-2.06, 6.82, 29.05], [-3.64, 6.52, 26.77], [-10.18, 0.85, 26.76], [-9.66, -1.9, 26.76], [-4.22, 9.32, 26.76], [-2.61, 9.7, 24.44], [-4.69, 7.81, 24.44], [-3.12, -0.7, 24.47], [-2.06, 6.82, 24.5], [-3.62, 6.54, 22.12], [-10.16, 0.9, 22.34], [-9.66, -1.87, 22.26], [-4.21, 9.36, 22.16]], "relaxed_positions_A": [[-6.49, -3.74, 6.96], [-4.33, -2.49, 8.46], [-6.49, -1.25, 10.78], [-4.33, 0.0, 12.27], [-4.33, -2.5, 14.53], [-6.53, -1.29, 16.12], [-6.62, -3.89, 18.28], [-4.65, -2.58, 19.91], [-8.66, 0.01, 6.96], [-6.49, 1.25, 8.46], [-8.65, 2.5, 10.78], [-6.49, 3.75, 12.27], [-6.49, 1.25, 14.53], [-8.6, 2.5, 16.08], [-8.62, 0.03, 18.13], [-6.92, 1.7, 19.87], [-4.33, 0.01, 6.96], [-2.16, 1.25, 8.46], [-4.32, 2.5, 10.78], [-2.16, 3.75, 12.27], [-2.16, 1.25, 14.53], [-4.33, 2.51, 16.08], [-4.15, 0.46, 19.8], [-1.38, 1.56, 19.91], [-6.49, 3.75, 6.96], [-4.33, 5.0, 8.46], [-6.49, 6.25, 10.78], [-4.33, 7.5, 12.27], [-4.33, 5.0, 14.53], [-6.51, 6.27, 16.05], [-6.39, 3.83, 17.98], [-4.28, 5.0, 19.82], [-8.66, -7.49, 6.96], [-8.66, 5.0, 8.46], [-8.65, -5.0, 10.78], [-6.49, -3.75, 12.27], [-8.66, 5.0, 14.53], [-8.68, -5.03, 16.07], [-10.76, 3.57, 18.13], [-8.57, 4.61, 19.85], [-2.16, 3.75, 6.96], [-8.66, -2.49, 8.46], [-2.16, 6.25, 10.78], [-8.66, 0.0, 12.27], [-8.66, -2.5, 14.53], [-2.18, 6.26, 16.12], [-2.16, 3.76, 18.12], [-8.68, -2.49, 19.73], [-4.33, 7.5, 6.96], [-2.16, 8.75, 8.46], [-2.16, -1.25, 10.78], [-2.16, 11.25, 12.27], [-2.16, 8.75, 14.53], [-2.15, -1.29, 16.08], [-4.46, 7.55, 18.27], [-2.24, 8.59, 19.84], [-6.82, -2.85, 31.38], [-4.79, -1.09, 31.39], [-6.44, 7.52, 31.39], [-7.46, -0.06, 31.49], [-5.85, 0.25, 29.16], [-7.98, -1.6, 29.16], [-8.52, 1.18, 29.16], [-5.29, -2.55, 29.1], [-6.88, -2.86, 26.81], [-4.76, -1.03, 26.81], [-6.39, 7.47, 26.81], [-7.45, -0.06, 26.81], [-5.84, 0.25, 24.48], [-7.98, -1.6, 24.48], [-8.48, 1.17, 24.51], [-5.29, -2.57, 24.52], [-6.82, -2.83, 22.18], [-4.74, -1.06, 22.27], [-6.32, 7.42, 22.32], [-7.46, -0.07, 22.24], [-7.9, 2.77, 31.38], [-5.87, 4.53, 31.39], [-5.36, 1.89, 31.39], [-8.54, 5.57, 31.49], [-6.93, 5.88, 29.16], [-9.07, 4.03, 29.16], [-7.43, -4.45, 29.16], [-6.37, 3.07, 29.1], [-7.96, 2.76, 26.81], [-5.84, 4.6, 26.81], [-5.31, 1.84, 26.81], [-8.53, 5.57, 26.81], [-6.92, 5.84, 24.5], [-9.09, 4.02, 24.46], [-7.45, -4.42, 24.49], [-6.37, 3.07, 24.49], [-8.0, 2.79, 22.18], [-5.86, 4.57, 22.17], [-5.32, 1.82, 22.2], [-8.52, 5.65, 22.33], [-2.49, 0.9, 31.38], [-9.12, -4.84, 31.39], [-10.77, 3.77, 31.39], [-3.13, 3.69, 31.49], [-1.52, 4.0, 29.16], [-3.65, 2.15, 29.16], [-4.19, 4.93, 29.16], [-0.96, 1.19, 29.1], [-2.55, 0.89, 26.81], [-9.09, -4.78, 26.81], [-10.72, 3.72, 26.81], [-3.12, 3.69, 26.81], [-1.54, 3.99, 24.48], [-3.69, 2.17, 24.49], [-4.21, 4.95, 24.45], [-0.95, 1.21, 24.48], [-2.6, 0.9, 22.27], [-9.07, -4.71, 22.2], [-10.72, 3.78, 22.06], [-3.11, 3.67, 22.21], [-3.57, 6.52, 31.38], [-10.2, 0.78, 31.39], [-9.69, -1.86, 31.39], [-4.21, 9.32, 31.49], [-2.6, 9.63, 29.16], [-4.74, 7.78, 29.16], [-3.1, -0.7, 29.16], [-2.04, 6.82, 29.1], [-3.63, 6.51, 26.81], [-10.17, 0.85, 26.81], [-9.64, -1.9, 26.81], [-4.21, 9.32, 26.81], [-2.61, 9.7, 24.48], [-4.68, 7.79, 24.48], [-3.11, -0.72, 24.51], [-2.05, 6.81, 24.55], [-3.57, 6.53, 22.18], [-10.18, 0.87, 22.4], [-9.65, -1.87, 22.27], [-4.21, 9.35, 22.22]], "largest_force_eV_per_A": 0.022}, "notes_on_the_results": {"warnings": ["The interface has rearranged, moving an atom of Sb in Sb by 1.6 Å. The work includes that, and another search could end elsewhere."]}, "run_times": ["structure search with the learned potential PET-MAD and D3 (136 atoms): 144 s on 16 vCPUs (AMD EPYC).", "r²SCAN+rVV10 relaxation of a slab in our DFT code, 3 runs (56 to 136 atoms): 39 to 377 s each on 16 vCPUs (AMD EPYC).", "r²SCAN+rVV10 single point of a slab in our DFT code, 3 runs (56 to 136 atoms): 110 to 650 s each on 16 vCPUs (AMD EPYC, Intel Xeon)."]}